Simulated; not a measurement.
{"formula": "Cr5O2(PO4)2", "space_group": "P-1", "property": "electric field gradients and quadrupole couplings", "method": {"name": "r²SCAN+U (U = 1 eV on Cr)", "program": "dft", "known_error": "In our tests on 74 crystals, none a known magnet or with a U, 83 quadrupole couplings lay typically 10% from the measured ones, but small ones can be far off, and in four salts with nearly degenerate d orbitals Fe's Mössbauer splittings were mostly 1.6 to 3 times too large."}, "notes": ["The gradients are for atoms at rest. Vzz is the tensor's principal value of largest size. A coupling is the size of eQVzz/h, for the isotope's tabulated quadrupole moment Q (Stone, IAEA, INDC(NDS)-0833, 2021). A site's number counts its element's sites in the structure's order.", "The gradients are those of the magnetic state, whose order, uneven filling of the orbitals or slight distortion can give a site a gradient or an asymmetry that the structure's symmetry forbids. Where it makes a site's atoms differ, the largest is given. An NQR line leaves out the hyperfine field of that order, which would split it.", "The remaining notes are on the crystal's structure and ground state.", "In our tests on oxides, the gap in r²SCAN with a U missed measured ones by 0.5 eV on average, and was about as often too wide as too narrow.", "r²SCAN+U can choose the wrong magnetic order, or give one to a crystal that really has none."], "caution": "Some of these results are doubtful; see the notes after them.", "values": {"sites": {"Cr1": {"Vzz_1e21_V_per_m2": -4.51, "asymmetry": 0.28, "isotope": "53Cr", "quadrupole_coupling_size_MHz": 16.4, "highest_NQR_line_MHz": 8.29}, "Cr2": {"Vzz_1e21_V_per_m2": -1.2, "asymmetry": 0.39, "isotope": "53Cr", "quadrupole_coupling_size_MHz": 4.36, "highest_NQR_line_MHz": 2.24}, "Cr3": {"Vzz_1e21_V_per_m2": 1.37, "asymmetry": 0.84, "isotope": "53Cr", "quadrupole_coupling_size_MHz": 4.98, "highest_NQR_line_MHz": 2.77}, "P": {"Vzz_1e21_V_per_m2": 2.97, "asymmetry": 0.87}, "O1": {"Vzz_1e21_V_per_m2": -1.74, "asymmetry": 0.13, "Vzz_axis": "at 47° to its shortest bond (to Cr)", "isotope": "17O", "quadrupole_coupling_size_MHz": 1.08, "highest_NQR_line_MHz": 0.322}, "O2": {"Vzz_1e21_V_per_m2": 9.13, "asymmetry": 0.47, "Vzz_axis": "towards a neighbouring P", "isotope": "17O", "quadrupole_coupling_size_MHz": 5.65, "highest_NQR_line_MHz": 1.63}, "O3": {"Vzz_1e21_V_per_m2": 8.81, "asymmetry": 0.39, "Vzz_axis": "towards a neighbouring P", "isotope": "17O", "quadrupole_coupling_size_MHz": 5.45, "highest_NQR_line_MHz": 1.59}, "O4": {"Vzz_1e21_V_per_m2": 7.57, "asymmetry": 0.71, "Vzz_axis": "towards a neighbouring P", "isotope": "17O", "quadrupole_coupling_size_MHz": 4.69, "highest_NQR_line_MHz": 1.3}, "O5": {"Vzz_1e21_V_per_m2": 8.65, "asymmetry": 0.43, "Vzz_axis": "towards a neighbouring P", "isotope": "17O", "quadrupole_coupling_size_MHz": 5.35, "highest_NQR_line_MHz": 1.55}}}, "structure": {"cell": {"a": 5.259, "b": 5.38, "c": 7.866, "alpha": 96.45, "beta": 90.85, "gamma": 109.64}, "sites": [["Cr", "1a", 0, 0, 0], ["Cr", "2i", 0.1158, 0.2546, 0.6316], ["Cr", "2i", 0.2885, 0.6343, 0.0418], ["P", "2i", 0.4468, 0.158, 0.2896], ["O", "2i", 0.0515, 0.3246, 0.8783], ["O", "2i", 0.1872, 0.1048, 0.3909], ["O", "2i", 0.3173, 0.6323, 0.6106], ["O", "2i", 0.3737, 0.2531, 0.1168], ["O", "2i", 0.4926, 0.0991, 0.7625]], "relaxed_in": "r²SCAN+U (U = 1 eV on Cr)", "starting_structure": "a calculated one from the Open Quantum Materials Database"}, "ground_state": {"method": "r²SCAN+U", "program": "dft", "energy_above_hull_meV_per_atom": 103, "magnetic_order": "antiferromagnetic"}, "notes_on_the_results": {"notes": ["By Löwdin's projections, O2's p orbital along the axis of Vzz holds 1.57 electrons, and the two across it 1.79 each on average; O3's p orbital along the axis of Vzz holds 1.57 electrons, and the two across it 1.78 each on average; O5's p orbital along the axis of Vzz holds 1.57 electrons, and the two across it 1.78 each on average. These counts move charge from anions to cations, so they compare only between sites with like neighbours, and to about 0.03 electron. In our tests such counts followed large changes of a gradient, but not always those of about 10%.", "Where the asymmetry is near 1, Vzz's sign and axis say little.", "The remaining notes are on the crystal's structure and ground state.", "The electrons with a U may settle in several states, and this is the lowest that a search found in this cell."]}, "run_times": {"this_property": ["r²SCAN+U single point with electric field gradients (34 atoms, 96 k-points, spin-polarised): 94 s on 16 vCPUs (AMD EPYC).", "r²SCAN+U single point (34 atoms, 96 k-points, spin-polarised): 2.0 min on 16 vCPUs (AMD EPYC).", "Together these used 57 vCPU-minutes."]}}